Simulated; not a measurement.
{"formula": "GaN", "space_group": "P6_3mc", "property": "thermal expansion", "method": {"name": "the quasi-harmonic approximation to first order (Grüneisen's relation), by finite displacements in r²SCAN", "program": "The DFT code for the forces and stresses, with our own scripts for the phonons and their sums", "known_error": "In our test of r²SCAN on 31 insulators without moments, mostly simple and all bonded in three dimensions, the mean coefficient near 300 K was typically 9% from the measured one, and nine in ten were within 20%, while the seven whose axes were compared, all uniaxial, were typically 1 × 10⁻⁶/K off along an axis and 4 at worst, which a crystal that expands more may exceed."}, "notes": ["The phonons are frozen waves at 2 special wavevectors, in supercells of up to 16 atoms, with the crystal pulled and pushed by up to 0.8%.", "The modes and the stiffness are kept as at 0 K, so above 300 K a real crystal's coefficient usually rises further than these do.", "The full quasi-harmonic approximation, which lets the crystal soften as it swells, tends to overshoot in insulators. Here it takes each frequency as a straight line in the strain, which raised its value by 1 to 8% in our test on seven cubic crystals.", "In our test, a finer set of wavevectors typically moved the Grüneisen parameter of a group of modes by under 0.1, but by up to 0.4, and its mean frequency by up to 6%.", "Left out are defects, melting and other changes of phase, and any anharmonicity beyond the modes' shift with strain.", "A mean coefficient is over the directions, and at one temperature unless a range is named. The bulk moduli are Reuss's bound. Those at 0 and 300 K are the static lattice's at those temperatures' volumes, so they have only the softening that comes from swelling. The modes are grouped by frequency, and their Grüneisen parameters are weighted by heat capacity. Those, the thermal pressures and any compliances are at the volume of 0 K with zero-point motion, and the mean coefficient is the thermal pressure over three times the modulus there.", "The remaining notes are on the crystal's structure and ground state.", "The gap in r²SCAN is typically 20 to 30% too narrow, by our tests."], "structure": {"cell": {"a": 3.183, "c": 5.183}, "sites": [["Ga", "2b", "1/3", "2/3", 0], ["N", "2b", "1/3", "2/3", 0.3769]], "relaxed_in": "r²SCAN", "starting_structure": "a calculated one from the Materials Project"}, "values": {"mean_linear_expansion_at_300_K_1e-6_per_K": 3.9, "expansion_by_axis_at_300_K_1e-6_per_K": {"a": 4.1, "b": 4.1, "c": 3.6}, "thermal_pressure_by_axis_at_300_K_MPa_per_K": {"a": 2.3, "b": 2.3, "c": 2.1}, "compliances_at_0_K_per_TPa": {"S11 + S12": 2.26, "S13": -0.52, "S33": 2.79}, "mean_linear_expansion_by_temperature_1e-6_per_K": {"100 K": 0.8, "200 K": 2.5, "300 K": 3.9, "400 K": 4.7, "500 K": 5.2, "700 K": 5.7, "1000 K": 6.0, "1300 K": 6.1}, "mean_linear_expansion_from_300_to_1000_K_1e-6_per_K": 5.4, "fully_quasi_harmonic_expansion_at_300_K_1e-6_per_K": 4.0, "mean_gruneisen_parameter_at_300_K": 0.88, "mean_frequency_by_half_of_the_modes_cm-1": {"lower": 214, "upper": 625}, "gruneisen_parameter_by_half_of_the_modes": {"lower": 0.6, "upper": 1.4}, "part_of_mean_expansion_by_half_of_the_modes_1e-6_per_K": {"lower": 1.7, "upper": 2.2}, "thermal_pressure_at_300_K_MPa_per_K": 2.2, "zero_point_swelling_percent_of_volume": 0.69, "volume_at_300_K_Å3_per_atom": 11.47, "density_at_300_K_g_per_cm3": 6.06, "static_bulk_modulus_GPa": 197, "bulk_modulus_at_0_K_GPa": 192, "bulk_modulus_at_300_K_GPa": 191, "heat_capacity_at_constant_pressure_at_300_K_J_per_K_mol_atoms": 17.6, "specific_heat_at_300_K_J_per_g_K": 0.421}, "measured": ["The measured bulk modulus is 210 GPa, from the elastic constants (quoted by Toher et al., arXiv:1611.05714, 2016).", "The measured heat capacity is 17.58 J/(K·mol of atoms), at 300 K (quoted by Adachi, Properties of Semiconductor Alloys, 2009).", "The measured linear thermal expansion is 3.37 × 10⁻⁶/K, at room temperature (quoted by Schick et al., arXiv:1701.03966, 2017).", "Another published value of the linear thermal expansion is 4.1 × 10⁻⁶/K, at 300 K, by x-ray diffraction (quoted by Kremer et al., arXiv:cond-mat/0503522, 2005).", "Measured: bulk modulus 202.4 GPa (experimental value quoted from Tsuchiya et al.).", "Measured: bulk modulus 195 GPa (wurtzite).", "Measured: bulk modulus 188 GPa (hexagonal).", "Measured: density 6.15 g/cm³ (wurtzite).", "Measured: density 6.1 g/cm³ (298 K).", "Measured: density 6.15 g/cm³ (wurtzite, 300 K).", "Measured: heat capacity 35.4 J/(mol K), or 17.7 J/(K·mol of atoms) (single crystal, 298 K, DSC).", "Measured: heat capacity 35.2 J/(mol K), or 17.6 J/(K·mol of atoms).", "Measured: heat capacity 35.4 J/(mol K) (single crystal, 298 K, DSC).", "Measured: linear thermal expansion coefficient 5.59 10⁻⁶/K (hexagonal).", "Measured: linear thermal expansion coefficient 5.6 10⁻⁶/K (hexagonal, in the basal plane, average over temperature).", "Measured: linear thermal expansion coefficient 3.2 10⁻⁶/K (hexagonal, along c).", "Measured: linear thermal expansion coefficient 5.6 10⁻⁶/K (in the basal plane, 300 to 1000 K, average over range, X-ray diffraction).", "Measured: linear thermal expansion coefficient 5.59 10⁻⁶/K (hexagonal, used for in-plane mismatch).", "Measured: linear thermal expansion coefficient 3.17 10⁻⁶/K (along c, 300 K).", "Measured: volume 11.52 Å³/atom (diffraction)."], "ground_state": {"method": "r²SCAN", "program": "dft", "energy_above_hull_meV_per_atom": 0, "magnetic_order": "none"}, "notes_on_the_results": {"notes": ["The wavevectors were chosen by the learned potentials PET-OMAD and PET-MAD, which give 4.6 and 4.3 × 10⁻⁶/K for the mean coefficient, on structures that the potentials relaxed and DFT didn't. In our tests such a set typically missed a denser one's mean coefficient by 1%, and one time in ten by 4%, and an axis by three times as much.", "Modes with a negative Grüneisen parameter cancel 0% of what the rest adds to the mean coefficient.", "In DFT the crystal passes our test of stability at the wavevectors that give these numbers, near the volume that zero-point motion gives it. It is stable throughout the zone in the learned potentials PET-OMAD, PET-MAD and PET-OMat, on structures that the potentials relaxed and DFT didn't.", "A separate calculation of its harmonic spectrum, by frozen waves, found no imaginary mode at its own wavevectors."]}, "run_times": {"this_property": ["The learned potential PET-OMAD, relaxation, and quasi-harmonic phonons in supercells (4-atom unit cell): 36 s on 4 vCPUs (Intel Xeon).", "The learned potential PET-MAD, relaxation, and quasi-harmonic phonons in supercells (4-atom unit cell): 52 s on 4 vCPUs (Intel Xeon).", "The learned potential PET-OMat, relaxation, and quasi-harmonic phonons in supercells (4-atom unit cell): 50 s on 4 vCPUs (Intel Xeon).", "r²SCAN single point, 12 runs (4 atoms, 600 k-points): 3 to 5 s each on 4 vCPUs (Intel Xeon), summing to 49 s.", "r²SCAN single point, 56 runs (16 atoms): from 7 s to 23 s (both of those: 140 k-points) on 16 vCPUs, summing to 13 min.", "Together these used 3.7 vCPU-hours."]}}